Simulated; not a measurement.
{"formula": "MgPt4Zn3", "space_group": "I4/mmm", "property": "relaxed structure and formation energy", "method": {"name": "r²SCAN", "program": "our DFT code", "known_error": "On alloys and other crystals with few anions or none in our tests, it missed measured formation enthalpies by 0.05 eV per atom and volumes by 1.5% on average. Its competing phases and elements may have used any of our builds. Put on one zero, their energies agreed within 0.13 meV per atom in nine of ten, but about one magnetic run in fifty ended in another state."}, "notes": ["A learned potential took the relaxation's first steps, and DFT finished it. No distortion of lower symmetry was looked for, except any that an order of spins or orbitals brings, so the crystal may be unstable against one.", "The values with spin–orbit coupling rest on a further run, with no atom moved. All the others leave it out. In our tests on six compounds, our DFT code and VASP differed by 0.01 eV per atom on average in the coupling's effect on the formation energy.", "The hull is built from a list of measured and predicted phases of these elements, in the same method. Most of those were relaxed by a learned potential and then loosely by DFT, which in a few left the potential's cell as it was.", "In our tests the cohesive energies of 22 transition metals missed by 0.4 eV per atom on average, and a compound carries its elements' errors in proportion.", "The states at the Fermi level are averaged over about 0.1 eV.", "A label such as Zn1 counts that element's sites, in the structure's order.", "The formation energy is relative to hcp Mg, fcc Pt and hcp Zn.", "Our list of phases has no other structure of this formula, so none was compared."], "structure": {"cell": {"a": 4.059, "c": 14.022}, "sites": [["Mg", "2a", 0, 0, 0], ["Pt", "8g", 0, 0.5, 0.1281], ["Zn", "2b", 0, 0, 0.5], ["Zn", "4e", 0, 0, 0.2502]], "relaxed_in": "r²SCAN", "before_relaxation": {"source": "a calculated one from the Alexandria database", "space_group": "I4/mmm", "cell": {"a": 4.076, "c": 14.349}, "sites": [["Mg", "2a", 0, 0, 0], ["Pt", "8g", 0, 0.5, 0.1276], ["Zn", "2b", 0, 0, 0.5], ["Zn", "4e", 0, 0, 0.2502]]}}, "values": {"formation_energy_eV_per_atom": -0.71, "energy_above_hull_meV_per_atom": 0, "cohesive_energy_eV_per_atom": 4.32, "band_gap_eV": 0.0, "states_at_fermi_level_per_eV_per_atom": 0.21, "unenhanced_sommerfeld_coefficient_mJ_per_K2_per_mol_of_atoms": 0.5, "density_g_per_cm3": 14.39, "volume_Å3_per_atom": 14.44, "magnetic_order": "none", "formation_energy_with_spin_orbit_eV_per_atom": -0.678, "band_gap_with_spin_orbit_eV": 0.0, "states_at_fermi_level_with_spin_orbit_per_eV_per_atom": 0.22, "dimensions_of_bonding": 3, "is_polar": false, "nearest_neighbours_Å": {"Pt–Zn": 2.65, "Mg–Pt": 2.71}, "neighbours": {"Mg": "8 Pt at 2.71 Å and 4 Zn at 2.87 Å [cuboctahedron]", "Pt": "6 Zn (2 at 2.65, 2 at 2.66 and 2 at 2.71 Å), 2 Mg at 2.71 Å and 4 Pt at 2.87 Å [cuboctahedron]", "Zn1": "8 Pt at 2.71 Å and 4 Mg at 2.87 Å [cuboctahedron]", "Zn2": "8 Pt (4 at 2.65 and 4 at 2.66 Å) and 4 Zn at 2.87 Å [cuboctahedron]"}, "lowest_mixture_of_other_formulas": [{"formula": "MgPt6Zn5", "space_group": "Immm", "share_of_atoms": 0.75, "formation_energy_eV_per_atom": -0.684, "structure_is_from": "Alexandria"}, {"formula": "MgPt2Zn", "space_group": "I4/mmm", "share_of_atoms": 0.25, "formation_energy_eV_per_atom": -0.78, "structure_is_from": "OQMD"}], "energy_above_that_mixture_meV_per_atom": -2}, "notes_on_the_results": {"notes": ["The relaxed crystal is itself among the listed phases, one from Alexandria.", "No lower state came from starting with parallel spins."]}, "run_times": {"relaxation_and_ground_state": ["The learned potential PET-MAD, first guess at the structure, which DFT may not use (8 atoms): 15 s on 4 vCPUs (AMD EPYC).", "Our DFT code, r²SCAN single point, 5 runs (8 atoms): from 7 s (288 k-points, light settings) to 14 s (800 k-points) on 4 vCPUs (AMD EPYC), summing to 54 s.", "Our DFT code, r²SCAN relaxation (8 atoms, 400 k-points, 5 steps): 15 s on 4 vCPUs (AMD EPYC).", "Our DFT code, r²SCAN relaxation (8 atoms, 800 k-points, 5 steps): 10 s on 16 vCPUs (AMD EPYC).", "Our DFT code, r²SCAN single point with band energies (8 atoms, 400 k-points, bands at 172 k-points): 16 s on 4 vCPUs (AMD EPYC).", "Our DFT code, r²SCAN single point with density of states (8 atoms, 147 k-points, 1,176-point k-mesh for the density of states): 11 s on 4 vCPUs (AMD EPYC).", "Our DFT code, r²SCAN+SOC single point with density of states (8 atoms, 147 k-points, 1,176-point k-mesh for the density of states): 14 s on 16 vCPUs (AMD EPYC).", "Together these used 14 vCPU-minutes."]}}